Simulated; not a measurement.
{"formula": "MgSn4As5", "space_group": "P3m1", "property": "relaxed structure and formation energy", "method": {"name": "r²SCAN+rVV10", "program": "dft", "known_error": "On layered crystals in our tests, it missed measured formation enthalpies by 0.08 eV per atom and volumes by 1.9% on average. Its competing phases and elements may have used any of our builds. Put on one zero, their energies agreed within 0.13 meV per atom in nine of ten, but about one magnetic run in fifty ended in another state."}, "notes": ["The values with spin–orbit coupling rest on a further run, with no atom moved. All the others leave it out.", "The hull is built from a list of measured and predicted phases of these elements, in the same method. Most of those were relaxed by a learned potential and then loosely by DFT, which in a few left the potential's cell as it was.", "The states at the Fermi level are averaged over about 0.1 eV.", "A label such as Mg1 counts that element's sites, in the structure's order.", "Our list of phases has no other structure of this formula, so none was compared."], "structure": {"cell": {"a": 4.141, "c": 41.287}, "sites": [["Mg", "1a", 0, 0, 0], ["Mg", "1a", 0, 0, 0.1714], ["Sn", "1a", 0, 0, 0.3619], ["Sn", "1a", 0, 0, 0.5778], ["Sn", "1a", 0, 0, 0.7961], ["Sn", "1b", "1/3", "2/3", 0.0949], ["Sn", "1b", "1/3", "2/3", 0.2663], ["Sn", "1b", "1/3", "2/3", 0.4828], ["Sn", "1b", "1/3", "2/3", 0.701], ["Sn", "1b", "1/3", "2/3", 0.9206], ["As", "1a", 0, 0, 0.0664], ["As", "1a", 0, 0, 0.2382], ["As", "1a", 0, 0, 0.4542], ["As", "1a", 0, 0, 0.6725], ["As", "1a", 0, 0, 0.8917], ["As", "1b", "1/3", "2/3", 0.156], ["As", "1b", "1/3", "2/3", 0.3301], ["As", "1b", "1/3", "2/3", 0.5463], ["As", "1b", "1/3", "2/3", 0.7645], ["As", "1b", "1/3", "2/3", 0.9826]], "relaxed_in": "r²SCAN+rVV10", "before_relaxation": {"source": "a calculated one from the Alexandria database", "space_group": "P3m1", "cell": {"a": 4.224, "c": 41.419}, "sites": [["Mg", "1a", 0, 0, 0], ["Mg", "1a", 0, 0, 0.1718], ["Sn", "1a", 0, 0, 0.3636], ["Sn", "1a", 0, 0, 0.58], ["Sn", "1a", 0, 0, 0.7978], ["Sn", "1b", "1/3", "2/3", 0.0959], ["Sn", "1b", "1/3", "2/3", 0.2676], ["Sn", "1b", "1/3", "2/3", 0.4843], ["Sn", "1b", "1/3", "2/3", 0.7021], ["Sn", "1b", "1/3", "2/3", 0.9208], ["As", "1a", 0, 0, 0.0673], ["As", "1a", 0, 0, 0.2397], ["As", "1a", 0, 0, 0.4557], ["As", "1a", 0, 0, 0.6734], ["As", "1a", 0, 0, 0.8918], ["As", "1b", "1/3", "2/3", 0.1579], ["As", "1b", "1/3", "2/3", 0.3321], ["As", "1b", "1/3", "2/3", 0.5487], ["As", "1b", "1/3", "2/3", 0.7665], ["As", "1b", "1/3", "2/3", 0.9837]]}}, "values": {"formation_energy_eV_per_atom": -0.112, "energy_above_hull_meV_per_atom": 105, "cohesive_energy_eV_per_atom": 3.21, "band_gap_eV": 0.0, "states_at_fermi_level_per_eV_per_atom": 0.12, "unenhanced_sommerfeld_coefficient_mJ_per_K2_per_mol_of_atoms": 0.27, "density_g_per_cm3": 4.73, "volume_Å3_per_atom": 30.66, "magnetic_order": "none", "formation_energy_with_spin_orbit_eV_per_atom": -0.109, "band_gap_with_spin_orbit_eV": 0.0, "states_at_fermi_level_with_spin_orbit_per_eV_per_atom": 0.11, "dimensions_of_bonding": 2, "is_polar": true, "nearest_neighbours_Å": {"Mg–As": 2.47, "Sn–As": 2.52}, "neighbours": {"Mg1 and Mg2": "4 As at 2.47 to 2.75 Å [MgAs₄ tetrahedron, uneven bonds, angles 105 to 114°]", "Sn1, Sn2 and Sn3": "3 As at 2.72 to 2.73 Å [SnAs₃ trigonal pyramid]", "Sn4, Sn5, Sn7 and Sn8": "4 As at 2.52 to 2.67 Å [SnAs₄ tetrahedron, angles 102 to 117°]", "Sn6": "4 As (1 at 2.62 and 3 at 2.67 Å) [SnAs₄ tetrahedron, angles 102 to 116°]", "As1 and As2": "3 Sn at 2.66 to 2.67 Å and 1 Mg at 2.74 to 2.75 Å", "As3, As4 and As5": "3 Sn at 2.67 Å", "As6 and As10": "3 Mg at 2.47 to 2.50 Å and 1 Sn at 2.52 to 2.56 Å", "As7, As8 and As9": "4 Sn at 2.62 to 2.73 Å"}, "shortest_distances_of_other_pairs_Å": {"Mg–Sn": 3.96}, "lowest_mixture_of_other_formulas": [{"formula": "SnAs", "space_group": "I4mm", "share_of_atoms": 0.6, "formation_energy_eV_per_atom": -0.094, "structure_is_by_analogy": true}, {"formula": "MgSnAs2", "space_group": "I-42d", "share_of_atoms": 0.4, "formation_energy_eV_per_atom": -0.402, "structure_is_from": "the Materials Project"}], "energy_above_that_mixture_meV_per_atom": 105}, "notes_on_the_results": {"notes": ["DFT reaches this structure both by itself and after a learned potential has taken the relaxation's first steps. No distortion of lower symmetry was looked for, except any that an order of spins or orbitals brings, so the crystal may be unstable against one.", "Through its 4 As, each Mg shares corners with 6 Mg (Mg–As–Mg 112 to 114°) and 6 Sn. Through its 3 to 4 As, each Sn shares corners with 0 to 6 Mg and 6 to 9 Sn (Sn–As–Sn 99 to 119°).", "The strongest bonds, judged by their lengths, form layers, and the shortest contact between those is Sn–As at 3.81 Å.", "The formation energy is relative to hcp Mg, grey Sn and grey As.", "No moments survive from a start with parallel spins.", "It has no gap, as the valence and conduction bands overlap, by at least 0.52 eV.", "With spin–orbit coupling it has no gap, as the valence and conduction bands overlap by at least 0.34 eV. Without it there is none, as they overlap by at least 0.52 eV. The two overlaps come from different k-points, so a change in them needn't all be the coupling's."]}, "run_times": {"relaxation_and_ground_state": ["The learned potential PET-MAD, first guess at the structure, which DFT may not use (20 atoms): 16 s on 4 vCPUs (AMD EPYC).", "r²SCAN+rVV10 single point, 4 runs (20 atoms): from 12 s (81 k-points, spin-polarised, light settings) to 17 s (36 k-points, spin-polarised) on 16 vCPUs, summing to 56 s.", "r²SCAN+rVV10 relaxation, 4 runs (20 atoms): from 15 s (49 k-points, 4 steps) to 39 s (144 k-points, 5 steps) on 16 vCPUs (AMD EPYC), summing to 1.8 min.", "r²SCAN+rVV10 single point with band energies, 2 runs (20 atoms, 100 k-points): 26 s (bands at 27 k-points) and 41 s (bands at 58 k-points) on 16 vCPUs.", "r²SCAN+rVV10 single point with density of states (20 atoms, 49 k-points, 392-point k-mesh for the density of states): 22 s on 16 vCPUs (AMD EPYC).", "r²SCAN+rVV10+SOC single point with density of states (20 atoms, 49 k-points, 392-point k-mesh for the density of states): 87 s on 16 vCPUs (AMD EPYC).", "r²SCAN+rVV10+SOC single point with band energies (20 atoms, 49 k-points, bands at 10 k-points): 45 s on 16 vCPUs (Intel Xeon).", "Together these used 1.7 vCPU-hours."]}}